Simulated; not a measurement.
{"material": "amorphous Si₀.₅Ti₀.₅O₁.₂₂N₀.₅₂ on InGaP₂", "family": "amorphous insulators on silicon, germanium and other cubic channels", "design": {"channel": "InGaP2", "host": "Ti", "guest": "Si", "share": 0.5, "nitrogen": 0.3}, "what": "one periodic stack of amorphous Si₀.₅Ti₀.₅O₁.₂₂N₀.₅₂ and InGaP₂(001), with two interfaces", "formula": "Ga24In24Ti26N30O71P40Si26", "method": "A stack is periodic, with two abrupt interfaces on InGaP₂(001), and has no native oxide, interlayer, hydrogen or fixed charge. Both of the channel's faces end in Ga and In. The insulator has just enough extra anions to take the electrons of the faces' cut bonds. The channel is an unstrained, ordered cell of eight atoms, and not a random alloy. The insulator was melted and quenched between the faces by the learned potential PET-MAD, with every mass set to 25 u, under restraints that keep the channel whole, its back bonds free of anions, the anions apart and the film unpolarised. Then r²SCAN relaxed it for up to about eight steps at one k-point, with the channel's inner planes held, and lined up the two sides by the potentials at their atoms. The insulator's edges are medians over 6 cells of the glass alone, which PET-MAD quenched and r²SCAN relaxed. They are from PBE0 with 1/ε∞ of exact exchange, in one snapshot of PET-MAD's zero-point and 300 K vibrations. The channel's edges are HSE06's at r²SCAN's lattice, with the valence edge raised as spin–orbit coupling raises r²SCAN's. The code is our DFT code, but for the channel's lattice and spin–orbit shift and the glass's ε∞, which are VASP's.", "check_against_measurements": {"summary": "This method failed its check, against internal photoemission from one group on 12 channels and photoemission from seven groups on silicon. Between channels, a change in the insulator's conduction edge over the channel's valence edge was 0.68 eV off (root mean square), where 0.5 was allowed and predicting no change gives 0.70. A change of insulator was 0.69 eV off for electrons, against 0.64, and 0.87 for holes, against 0.92. Without silica, both were about twice as far off as predicting no change. Against internal photoemission, the conduction edges of insulators other than silica lay 0.5 eV too low on silicon, on average, and 0.5 eV too high on germanium. Barriers for holes were 0.7 eV too high on average, and Al₂O₃'s and HfO₂'s on silicon 0.9 to 2.3 eV too high. Nine of the alloy channels weren't compared, SiGe among them. The channel's gap, which the barrier for electrons subtracts, is unchecked, as are the density, the permittivity and the bonds.", "properties": {}}, "caveats": ["The potential feels no long-range field, and it sets where the ions near the interface end up, and so the interface's dipole. Melting eight pairs again in r²SCAN moved their mean barriers by up to 0.7 eV, and the standard errors leave that out.", "A stack has a gap if r²SCAN gives it over 0.3 eV at its one k-point. The others are averaged in, and the mean is unsound if they are the majority.", "By our own rule, a cell is partly crystallised if its cations' strongest Bragg peak is over half a perfect crystal's. Glassy ones have 0.15 to 0.4 of it, and some lie between.", "The hybrid's gaps of these glasses can miss those of real films by about 2 eV either way. Silica's is 9.9 eV against a measured 8.9 (Afanas'ev and Stesmans, 2000)."], "this_stack": {"electron_barrier_ev": 1.229, "hole_barrier_ev": 1.602, "r2scan_gap_at_one_k_point_ev": 1.735}, "mean_of_all_stacks": {"electron_barrier_ev": 1.148, "hole_barrier_ev": 1.683, "percent_with_a_gap": 100.0}, "partly_crystallised": false, "strongest_bragg_peak_of_the_cations": 0.203, "mean_atom_of_the_channel_faces": {"bonds_to_insulator_anions": 2.125, "bonds_to_insulator_cations": 0.375, "bonds_along_the_face": 0.0, "share_with_under_four_bonds": 0.062}, "largest_force_left_ev_angstrom": 0.059, "quench_ps": 13.8, "structure_from_learned_potential": {"lattice_angstrom": [[11.355, 0.0, 0.0], [0.0, 11.355, 0.0], [0.0, 0.0, 31.951]], "sites_fractional": [["Ga", 0.001, 0.0269, 0.4413], ["In", 0.2482, 0.2547, 0.4434], ["Ga", 0.0129, 0.5204, 0.4457], ["In", 0.2492, 0.7239, 0.4505], ["Ga", 0.525, 0.0427, 0.4474], ["In", 0.754, 0.2454, 0.4471], ["Ga", 0.5111, 0.491, 0.4361], ["In", 0.7259, 0.7253, 0.4459], ["P", 0.1121, 0.3813, 0.4015], ["P", 0.389, 0.1327, 0.3991], ["P", 0.1231, 0.8768, 0.4073], ["P", 0.3879, 0.6256, 0.3992], ["P", 0.6323, 0.3703, 0.3959], ["P", 0.8814, 0.1318, 0.3956], ["P", 0.6161, 0.8819, 0.4047], ["P", 0.8926, 0.6372, 0.4019], ["Ga", 0.0005, 0.2539, 0.3547], ["In", 0.2537, 0.0001, 0.3573], ["Ga", 0.0065, 0.759, 0.3569], ["In", 0.2508, 0.5014, 0.3552], ["Ga", 0.5046, 0.253, 0.3547], ["In", 0.7477, 0.9971, 0.3554], ["Ga", 0.5015, 0.7563, 0.3567], ["In", 0.7599, 0.507, 0.3551], ["P", 0.1144, 0.125, 0.311], ["P", 0.3856, 0.375, 0.311], ["P", 0.1144, 0.625, 0.311], ["P", 0.3856, 0.875, 0.311], ["P", 0.6144, 0.125, 0.311], ["P", 0.8856, 0.375, 0.311], ["P", 0.6144, 0.625, 0.311], ["P", 0.8856, 0.875, 0.311], ["Ga", 0.0, 0.0, 0.2665], ["In", 0.25, 0.25, 0.2665], ["Ga", 0.0, 0.5, 0.2665], ["In", 0.25, 0.75, 0.2665], ["Ga", 0.5, 0.0, 0.2665], ["In", 0.75, 0.25, 0.2665], ["Ga", 0.5, 0.5, 0.2665], ["In", 0.75, 0.75, 0.2665], ["P", 0.1144, 0.375, 0.2221], ["P", 0.3856, 0.125, 0.2221], ["P", 0.1144, 0.875, 0.2221], ["P", 0.3856, 0.625, 0.2221], ["P", 0.6144, 0.375, 0.2221], ["P", 0.8856, 0.125, 0.2221], ["P", 0.6144, 0.875, 0.2221], ["P", 0.8856, 0.625, 0.2221], ["Ga", 0.0, 0.25, 0.1777], ["In", 0.25, 0.0, 0.1777], ["Ga", 0.0, 0.75, 0.1777], ["In", 0.25, 0.5, 0.1777], ["Ga", 0.5, 0.25, 0.1777], ["In", 0.75, 0.0, 0.1777], ["Ga", 0.5, 0.75, 0.1777], ["In", 0.75, 0.5, 0.1777], ["P", 0.1144, 0.125, 0.1333], ["P", 0.3856, 0.375, 0.1333], ["P", 0.1144, 0.625, 0.1333], ["P", 0.3856, 0.875, 0.1333], ["P", 0.6144, 0.125, 0.1333], ["P", 0.8856, 0.375, 0.1333], ["P", 0.6144, 0.625, 0.1333], ["P", 0.8856, 0.875, 0.1333], ["Ga", 0.001, 0.0051, 0.0871], ["In", 0.2535, 0.2438, 0.0893], ["Ga", 0.9985, 0.4935, 0.0877], ["In", 0.2473, 0.7535, 0.091], ["Ga", 0.5032, 0.0023, 0.0885], ["In", 0.7567, 0.2434, 0.0861], ["Ga", 0.5055, 0.499, 0.0905], ["In", 0.7487, 0.7471, 0.0881], ["P", 0.1198, 0.3661, 0.0464], ["P", 0.3919, 0.1266, 0.041], ["P", 0.1136, 0.8734, 0.044], ["P", 0.3941, 0.6329, 0.0507], ["P", 0.6208, 0.3795, 0.0433], ["P", 0.9012, 0.1338, 0.0355], ["P", 0.6173, 0.8806, 0.042], ["P", 0.8755, 0.6136, 0.0442], ["Ga", 0.0342, 0.2677, 0.9833], ["In", 0.2728, 0.9725, 0.0032], ["Ga", 0.0037, 0.733, 0.0027], ["In", 0.2502, 0.5179, 0.0108], ["Ga", 0.4624, 0.303, 0.0067], ["In", 0.791, 0.9662, 0.0027], ["Ga", 0.5008, 0.745, 0.0031], ["In", 0.7639, 0.4811, 0.9912], ["Ti", 0.3909, 0.8846, 0.9179], ["Si", 0.0273, 0.6237, 0.7768], ["O", 0.7497, 0.0395, 0.5353], ["O", 0.6114, 0.3191, 0.7081], ["N", 0.89, 0.8312, 0.9736], ["O", 0.4626, 0.3818, 0.8158], ["N", 0.4808, 0.0628, 0.7257], ["Si", 0.6195, 0.0642, 0.9089], ["O", 0.4311, 0.9664, 0.4853], ["O", 0.3464, 0.754, 0.5045], ["O", 0.0807, 0.9017, 0.8273], ["O", 0.3153, 0.8506, 0.772], ["Ti", 0.636, 0.8009, 0.7207], ["O", 0.1533, 0.3964, 0.9515], ["O", 0.1334, 0.8604, 0.5669], ["Si", 0.7503, 0.9808, 0.7767], ["Si", 0.1103, 0.8384, 0.871], ["N", 0.7094, 0.6509, 0.7181], ["O", 0.4127, 0.2409, 0.6696], ["Ti", 0.0694, 0.518, 0.693], ["Ti", 0.4782, 0.2698, 0.5027], ["Si", 0.8846, 0.921, 0.6669], ["O", 0.9476, 0.4162, 0.9742], ["O", 0.7546, 0.5225, 0.5579], ["O", 0.8865, 0.6086, 0.7698], ["Si", 0.008, 0.2721, 0.8173], ["Si", 0.7317, 0.4979, 0.6089], ["O", 0.2897, 0.6484, 0.7327], ["O", 0.0824, 0.0037, 0.6302], ["O", 0.8237, 0.5132, 0.8527], ["N", 0.0705, 0.3379, 0.8609], ["Si", 0.2124, 0.1277, 0.9144], ["Si", 0.3716, 0.1341, 0.6992], ["Si", 0.0011, 0.2174, 0.512], ["N", 0.0876, 0.7553, 0.7604], ["Ti", 0.815, 0.6887, 0.671], ["O", 0.5815, 0.7937, 0.5079], ["O", 0.0686, 0.162, 0.4687], ["Ti", 0.1512, 0.4824, 0.8599], ["O", 0.8943, 0.3444, 0.8007], ["Si", 0.7761, 0.5399, 0.7467], ["O", 0.4349, 0.61, 0.8045], ["O", 0.8977, 0.8698, 0.5556], ["O", 0.5436, 0.5428, 0.8822], ["N", 0.0238, 0.5452, 0.9042], ["Si", 0.0513, 0.5042, 0.9537], ["O", 0.3109, 0.1992, 0.5016], ["Ti", 0.6262, 0.1543, 0.72], ["N", 0.3904, 0.4651, 0.632], ["O", 0.1797, 0.5588, 0.6567], ["N", 0.6062, 0.214, 0.78], ["O", 0.8656, 0.8967, 0.78], ["O", 0.926, 0.8076, 0.6377], ["N", 0.0742, 0.1715, 0.932], ["Ti", 0.3445, 0.5342, 0.767], ["Si", 0.4525, 0.8547, 0.5139], ["O", 0.611, 0.4323, 0.6211], ["N", 0.6966, 0.4641, 0.7828], ["N", 0.8523, 0.2526, 0.5055], ["Ti", 0.4773, 0.3871, 0.6771], ["Ti", 0.9246, 0.6267, 0.8728], ["O", 0.6418, 0.118, 0.6616], ["O", 0.7587, 0.2071, 0.5939], ["N", 0.9875, 0.6238, 0.5628], ["Si", 0.8756, 0.3684, 0.6734], ["O", 0.586, 0.0997, 0.8615], ["N", 0.9847, 0.7961, 0.8917], ["N", 0.2184, 0.8386, 0.6926], ["O", 0.7544, 0.0605, 0.7344], ["O", 0.2407, 0.5821, 0.5751], ["O", 0.4819, 0.8211, 0.703], ["O", 0.7096, 0.4208, 0.9338], ["Ti", 0.0004, 0.7814, 0.5829], ["O", 0.3993, 0.0183, 0.8118], ["O", 0.018, 0.3763, 0.6772], ["Ti", 0.6068, 0.6585, 0.9117], ["Si", 0.7648, 0.1481, 0.6397], ["Si", 0.9956, 0.2298, 0.8911], ["O", 0.9041, 0.9544, 0.4789], ["Ti", 0.4181, 0.5002, 0.8481], ["O", 0.3436, 0.3515, 0.5557], ["O", 0.5951, 0.6516, 0.9688], ["N", 0.1067, 0.6158, 0.982], ["N", 0.1073, 0.3251, 0.5298], ["Si", 0.2895, 0.5721, 0.6256], ["O", 0.8729, 0.2648, 0.9138], ["O", 0.9688, 0.157, 0.8467], ["O", 0.8432, 0.4317, 0.629], ["N", 0.948, 0.4933, 0.4994], ["O", 0.9533, 0.6217, 0.6833], ["O", 0.7702, 0.7023, 0.9019], ["O", 0.3079, 0.0314, 0.6694], ["Si", 0.7339, 0.3008, 0.9081], ["Ti", 0.0232, 0.9072, 0.77], ["N", 0.6256, 0.89, 0.77], ["N", 0.3507, 0.7144, 0.6274], ["O", 0.6575, 0.1916, 0.9301], ["O", 0.0996, 0.1445, 0.7004], ["O", 0.0448, 0.6128, 0.8279], ["O", 0.1505, 0.5818, 0.478], ["O", 0.2467, 0.4893, 0.8126], ["Si", 0.7787, 0.4069, 0.8232], ["O", 0.5011, 0.7767, 0.9016], ["Si", 0.2922, 0.3755, 0.933], ["O", 0.735, 0.6329, 0.6272], ["O", 0.8343, 0.235, 0.6723], ["N", 0.4924, 0.5881, 0.5573], ["Ti", 0.7174, 0.2022, 0.538], ["O", 0.4213, 0.3805, 0.4645], ["O", 0.092, 0.2525, 0.7774], ["O", 0.3046, 0.2359, 0.9214], ["N", 0.1484, 0.0205, 0.7676], ["O", 0.7574, 0.0687, 0.8163], ["N", 0.6134, 0.5805, 0.4691], ["N", 0.5768, 0.3168, 0.5447], ["N", 0.7116, 0.2995, 0.8539], ["O", 0.0921, 0.5203, 0.7499], ["N", 0.3759, 0.4045, 0.9756], ["O", 0.2903, 0.1934, 0.7364], ["Si", 0.2418, 0.2594, 0.5425], ["Ti", 0.5609, 0.3688, 0.7668], ["Ti", 0.1187, 0.0252, 0.5752], ["Ti", 0.4597, 0.944, 0.7655], ["O", 0.7642, 0.8521, 0.6851], ["Ti", 0.8443, 0.8436, 0.9194], ["Ti", 0.247, 0.9818, 0.8234], ["O", 0.381, 0.8319, 0.9736], ["O", 0.7926, 0.6877, 0.5096], ["O", 0.8461, 0.029, 0.6386], ["Ti", 0.6226, 0.6362, 0.521], ["Si", 0.6616, 0.1744, 0.827], ["O", 0.7313, 0.9731, 0.919], ["Si", 0.8808, 0.9898, 0.5275], ["Ti", 0.4774, 0.4323, 0.5797], ["O", 0.2587, 0.0115, 0.9399], ["O", 0.9814, 0.9364, 0.7042], ["Ti", 0.1365, 0.9968, 0.682], ["O", 0.2122, 0.0925, 0.8644], ["O", 0.498, 0.0056, 0.9258], ["N", 0.5978, 0.1687, 0.4778], ["Ti", 0.3702, 0.7005, 0.5669], ["N", 0.9943, 0.0876, 0.5434], ["O", 0.2233, 0.1454, 0.5731], ["O", 0.8244, 0.444, 0.7123], ["Si", 0.1552, 0.1581, 0.7471], ["Ti", 0.0919, 0.5111, 0.5293], ["N", 0.2941, 0.4681, 0.8914], ["Si", 0.2284, 0.7741, 0.7407], ["O", 0.4295, 0.8575, 0.5644], ["Ti", 0.3568, 0.8454, 0.6643], ["Si", 0.8703, 0.5839, 0.5316], ["N", 0.4321, 0.4404, 0.7295], ["N", 0.2548, 0.8543, 0.8754]]}, "structure_after_r2scan": {"lattice_angstrom": [[11.355, 0.0, 0.0], [0.0, 11.355, 0.0], [0.0, 0.0, 31.951]], "sites_fractional": [["Ga", 0.9973, 0.0232, 0.4416], ["In", 0.2429, 0.2529, 0.4443], ["Ga", 0.0092, 0.5177, 0.4456], ["In", 0.244, 0.7206, 0.4503], ["Ga", 0.5198, 0.0392, 0.4471], ["In", 0.7489, 0.2434, 0.4472], ["Ga", 0.506, 0.4886, 0.4365], ["In", 0.721, 0.7251, 0.4474], ["P", 0.1085, 0.3791, 0.4014], ["P", 0.3851, 0.133, 0.3992], ["P", 0.1199, 0.8744, 0.4074], ["P", 0.3858, 0.6258, 0.3992], ["P", 0.6285, 0.3687, 0.3959], ["P", 0.8789, 0.1305, 0.3959], ["P", 0.6134, 0.8805, 0.4045], ["P", 0.8887, 0.638, 0.4027], ["Ga", 0.9988, 0.252, 0.3547], ["In", 0.2518, 0.998, 0.3577], ["Ga", 0.0043, 0.7571, 0.357], ["In", 0.2492, 0.4999, 0.3557], ["Ga", 0.5023, 0.2513, 0.3545], ["In", 0.7465, 0.9952, 0.3556], ["Ga", 0.5006, 0.7554, 0.3567], ["In", 0.7584, 0.5058, 0.3558], ["P", 0.1144, 0.125, 0.311], ["P", 0.3856, 0.375, 0.311], ["P", 0.1144, 0.625, 0.311], ["P", 0.3856, 0.875, 0.311], ["P", 0.6144, 0.125, 0.311], ["P", 0.8856, 0.375, 0.311], ["P", 0.6144, 0.625, 0.311], ["P", 0.8856, 0.875, 0.311], ["Ga", 0.0, 0.0, 0.2665], ["In", 0.25, 0.25, 0.2665], ["Ga", 0.0, 0.5, 0.2665], ["In", 0.25, 0.75, 0.2665], ["Ga", 0.5, 0.0, 0.2665], ["In", 0.75, 0.25, 0.2665], ["Ga", 0.5, 0.5, 0.2665], ["In", 0.75, 0.75, 0.2665], ["P", 0.1144, 0.375, 0.2221], ["P", 0.3856, 0.125, 0.2221], ["P", 0.1144, 0.875, 0.2221], ["P", 0.3856, 0.625, 0.2221], ["P", 0.6144, 0.375, 0.2221], ["P", 0.8856, 0.125, 0.2221], ["P", 0.6144, 0.875, 0.2221], ["P", 0.8856, 0.625, 0.2221], ["Ga", 0.0, 0.25, 0.1777], ["In", 0.25, 0.0, 0.1777], ["Ga", 0.0, 0.75, 0.1777], ["In", 0.25, 0.5, 0.1777], ["Ga", 0.5, 0.25, 0.1777], ["In", 0.75, 0.0, 0.1777], ["Ga", 0.5, 0.75, 0.1777], ["In", 0.75, 0.5, 0.1777], ["P", 0.1144, 0.125, 0.1333], ["P", 0.3856, 0.375, 0.1333], ["P", 0.1144, 0.625, 0.1333], ["P", 0.3856, 0.875, 0.1333], ["P", 0.6144, 0.125, 0.1333], ["P", 0.8856, 0.375, 0.1333], ["P", 0.6144, 0.625, 0.1333], ["P", 0.8856, 0.875, 0.1333], ["Ga", 0.9986, 0.0056, 0.0865], ["In", 0.2519, 0.2453, 0.0892], ["Ga", 0.9958, 0.4944, 0.0875], ["In", 0.245, 0.7554, 0.0908], ["Ga", 0.5021, 0.0023, 0.0882], ["In", 0.7538, 0.2456, 0.0856], ["Ga", 0.5038, 0.4994, 0.0904], ["In", 0.7464, 0.7502, 0.0877], ["P", 0.1134, 0.3645, 0.0466], ["P", 0.3892, 0.1251, 0.041], ["P", 0.1084, 0.8716, 0.0436], ["P", 0.3894, 0.6308, 0.0508], ["P", 0.6147, 0.3795, 0.0427], ["P", 0.8939, 0.131, 0.0349], ["P", 0.6128, 0.8797, 0.0411], ["P", 0.8696, 0.613, 0.0441], ["Ga", 0.0187, 0.2629, 0.9849], ["In", 0.2687, 0.9711, 0.0033], ["Ga", 0.9971, 0.7312, 0.0023], ["In", 0.2424, 0.5178, 0.0109], ["Ga", 0.4558, 0.3013, 0.0058], ["In", 0.7786, 0.9698, 0.9981], ["Ga", 0.4947, 0.7429, 0.0028], ["In", 0.7514, 0.4851, 0.9904], ["Ti", 0.3795, 0.8816, 0.9187], ["Si", 0.0135, 0.6119, 0.7775], ["O", 0.7437, 0.0362, 0.5328], ["O", 0.5814, 0.3152, 0.7111], ["N", 0.8805, 0.8274, 0.9732], ["O", 0.4528, 0.3672, 0.8225], ["N", 0.4629, 0.0534, 0.7259], ["Si", 0.6049, 0.0625, 0.9129], ["O", 0.4262, 0.9608, 0.4846], ["O", 0.3412, 0.749, 0.5042], ["O", 0.0695, 0.882, 0.8278], ["O", 0.2984, 0.8393, 0.7698], ["Ti", 0.6181, 0.7899, 0.7205], ["O", 0.1382, 0.3896, 0.9522], ["O", 0.1267, 0.8591, 0.5684], ["Si", 0.7304, 0.9709, 0.777], ["Si", 0.1001, 0.8249, 0.8724], ["N", 0.6942, 0.6425, 0.7192], ["O", 0.3851, 0.2315, 0.6708], ["Ti", 0.0664, 0.5139, 0.6936], ["Ti", 0.4728, 0.2639, 0.5019], ["Si", 0.8654, 0.9124, 0.6676], ["O", 0.9346, 0.4137, 0.9766], ["O", 0.7543, 0.519, 0.5572], ["O", 0.8747, 0.5882, 0.7695], ["Si", 0.9883, 0.2618, 0.8194], ["Si", 0.7302, 0.4904, 0.6076], ["O", 0.2691, 0.6394, 0.7281], ["O", 0.0597, 0.0007, 0.63], ["O", 0.8057, 0.5071, 0.8527], ["N", 0.0506, 0.3274, 0.8627], ["Si", 0.197, 0.1223, 0.9151], ["Si", 0.3503, 0.1228, 0.7004], ["Si", 0.9968, 0.2158, 0.5117], ["N", 0.0705, 0.7439, 0.7603], ["Ti", 0.8055, 0.6782, 0.6722], ["O", 0.577, 0.7865, 0.5052], ["O", 0.0638, 0.1597, 0.4684], ["Ti", 0.1316, 0.4708, 0.8624], ["O", 0.8763, 0.3344, 0.8016], ["Si", 0.7588, 0.5277, 0.7466], ["O", 0.4016, 0.5949, 0.8017], ["O", 0.8911, 0.8691, 0.5567], ["O", 0.5209, 0.5459, 0.8812], ["N", 0.0052, 0.5368, 0.9053], ["Si", 0.0386, 0.4989, 0.9548], ["O", 0.3055, 0.1964, 0.5024], ["Ti", 0.6048, 0.1475, 0.7207], ["N", 0.386, 0.4631, 0.6336], ["O", 0.1627, 0.5464, 0.6514], ["N", 0.5878, 0.2047, 0.7818], ["O", 0.8468, 0.8879, 0.7805], ["O", 0.9102, 0.7993, 0.6389], ["N", 0.0592, 0.1642, 0.9336], ["Ti", 0.3013, 0.5224, 0.7661], ["Si", 0.4491, 0.8481, 0.5127], ["O", 0.6099, 0.4238, 0.6172], ["N", 0.6778, 0.4536, 0.783], ["N", 0.8477, 0.2513, 0.5053], ["Ti", 0.4464, 0.3769, 0.6819], ["Ti", 0.9075, 0.6185, 0.8735], ["O", 0.6249, 0.1232, 0.6622], ["O", 0.7452, 0.1988, 0.5935], ["N", 0.9841, 0.6256, 0.5626], ["Si", 0.8654, 0.3631, 0.6733], ["O", 0.5746, 0.0905, 0.8646], ["N", 0.9726, 0.7861, 0.8928], ["N", 0.1957, 0.8309, 0.6913], ["O", 0.7318, 0.0519, 0.735], ["O", 0.2355, 0.5732, 0.5727], ["O", 0.4634, 0.8118, 0.7026], ["O", 0.6964, 0.4209, 0.9333], ["Ti", 0.9928, 0.7798, 0.5843], ["O", 0.3822, 0.0047, 0.8126], ["O", 0.006, 0.373, 0.6818], ["Ti", 0.5927, 0.6548, 0.9109], ["Si", 0.7494, 0.1439, 0.64], ["Si", 0.9776, 0.221, 0.8934], ["O", 0.9011, 0.9477, 0.4787], ["Ti", 0.3953, 0.4917, 0.8476], ["O", 0.3387, 0.345, 0.5584], ["O", 0.585, 0.6469, 0.9682], ["N", 0.098, 0.612, 0.9816], ["N", 0.1037, 0.3216, 0.5294], ["Si", 0.2797, 0.564, 0.6239], ["O", 0.8558, 0.2567, 0.9168], ["O", 0.9481, 0.1477, 0.8492], ["O", 0.8424, 0.4247, 0.6278], ["N", 0.9463, 0.4933, 0.4997], ["O", 0.9443, 0.6116, 0.6862], ["O", 0.7579, 0.6973, 0.9024], ["O", 0.2876, 0.0209, 0.6704], ["Si", 0.7184, 0.2976, 0.9093], ["Ti", 0.0053, 0.8957, 0.7716], ["N", 0.6065, 0.8782, 0.7702], ["N", 0.3353, 0.7088, 0.6265], ["O", 0.6392, 0.1923, 0.9327], ["O", 0.0793, 0.1351, 0.7026], ["O", 0.0295, 0.6032, 0.8288], ["O", 0.1491, 0.5762, 0.4774], ["O", 0.2269, 0.467, 0.8154], ["Si", 0.7611, 0.399, 0.8238], ["O", 0.4948, 0.7801, 0.902], ["Si", 0.2771, 0.3696, 0.934], ["O", 0.7286, 0.6232, 0.6279], ["O", 0.8249, 0.2291, 0.6713], ["N", 0.4879, 0.5841, 0.5574], ["Ti", 0.7119, 0.1987, 0.537], ["O", 0.4158, 0.3769, 0.4641], ["O", 0.0737, 0.2418, 0.7798], ["O", 0.2886, 0.2308, 0.9218], ["N", 0.127, 0.0104, 0.7703], ["O", 0.7388, 0.0583, 0.8167], ["N", 0.6126, 0.5732, 0.4692], ["N", 0.5712, 0.3154, 0.5427], ["N", 0.6964, 0.2916, 0.8553], ["O", 0.0906, 0.5121, 0.7522], ["N", 0.3628, 0.3998, 0.976], ["O", 0.2709, 0.1777, 0.7387], ["Si", 0.2367, 0.2554, 0.5436], ["Ti", 0.5367, 0.3586, 0.7708], ["Ti", 0.1079, 0.0232, 0.5759], ["Ti", 0.4406, 0.9324, 0.7658], ["O", 0.7475, 0.8409, 0.6863], ["Ti", 0.8337, 0.8382, 0.9196], ["Ti", 0.2289, 0.9739, 0.8249], ["O", 0.3716, 0.8266, 0.9738], ["O", 0.7889, 0.686, 0.5098], ["O", 0.8226, 0.0196, 0.6397], ["Ti", 0.6189, 0.6298, 0.5211], ["Si", 0.646, 0.1653, 0.8288], ["O", 0.7186, 0.9739, 0.9254], ["Si", 0.8752, 0.9861, 0.5269], ["Ti", 0.4754, 0.427, 0.5804], ["O", 0.2468, 0.0075, 0.9405], ["O", 0.9625, 0.9288, 0.7048], ["Ti", 0.1149, 0.9898, 0.6817], ["O", 0.1953, 0.0859, 0.8652], ["O", 0.4841, 0.0047, 0.9301], ["N", 0.5935, 0.1647, 0.4778], ["Ti", 0.3652, 0.6963, 0.5663], ["N", 0.9874, 0.0852, 0.5426], ["O", 0.2153, 0.1406, 0.5739], ["O", 0.7992, 0.4354, 0.7099], ["Si", 0.1349, 0.1472, 0.7493], ["Ti", 0.0922, 0.5095, 0.5289], ["N", 0.2757, 0.464, 0.893], ["Si", 0.2091, 0.7646, 0.739], ["O", 0.4284, 0.8494, 0.5633], ["Ti", 0.3376, 0.837, 0.6644], ["Si", 0.8681, 0.5835, 0.5315], ["N", 0.3946, 0.4197, 0.7348], ["N", 0.2442, 0.8492, 0.8764]]}, "definitions": "The barrier for holes is the channel's valence edge less the insulator's, and that for electrons is the insulator's conduction edge less the channel's. By our own rule, the glass's valence edge passes over one filled level for every 20 anions, which in oxides usually puts it 0.2 to 0.7 eV under the highest, and with nitrogen can put it further. Its conduction edge passes over up to as many empty levels that are spread over fewer than ten atoms.", "run_times": ["r²SCAN and HSE06 on the channel's crystal in our DFT code (8 atoms): 85 s on 16 vCPUs (Intel Xeon).", "melt, quench and vibrations of the glass with PET-MAD, 6 runs (115 atoms): 1,496 to 3,101 s each on 4 vCPUs (AMD EPYC).", "r²SCAN relaxation of the glass in our DFT code, 6 runs (115 atoms): 349 to 1,073 s each on 16 vCPUs (Intel Xeon).", "levels of the glass in our DFT code, once with HSE06 and twice with dielectric-dependent PBE0, 6 runs (115 atoms): 582 to 804 s each on 16 vCPUs (Intel Xeon).", "melt and quench of the insulator on the channel with PET-MAD, 10 runs (241 atoms): 625 to 1,534 s each on 16 vCPUs (AMD EPYC, Intel Xeon).", "r²SCAN relaxation of the stack in our DFT code, 10 runs (241 atoms): 265 to 491 s each on 16 vCPUs (Intel Xeon)."]}